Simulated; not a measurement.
{"formula": "Mn2HfSnO6", "space_group": "R3", "property": "orbital make-up of the electronic states", "method": {"name": "r²SCAN+U (U = 1.7 eV on Mn), with Löwdin's projections of the states", "program": "our DFT code", "known_error": "In our tests on eleven compounds of Cr to Ni, VASP's U, which acts on other orbitals than our DFT code's, gave the d states 1 to 9 points more of the valence edge, in one made the lowest empty state another band's, and moved the d states' centre up by up to 0.4 eV and the anion's p down by up to 0.6 in the five where those were compared, while another choice of orbitals often changes a share by 10 to 60% of itself."}, "notes": ["Our DFT code projects the states on free atoms' orbitals, made orthogonal by Löwdin's method, and our own script averages over energy, so counts and shares are approximate.", "A shell's centre is the mean energy of the middle 80% of its filled states, over all its element's atoms, and its marks are the means around their 10% and 90% points. Its count includes its share of the bonds, so a formally empty shell has one too.", "What a shell has below the lowest energy that is counted, as in the 2s bands of N, O and F, is left out, so its count can be short.", "Energies are from the valence-band top, and states are counted down to −12 eV, or −17 for Sn 5s. A shell may have gaps between its marks, so its centre is a mean and needn't be a level. Weight in a distant band can pull a mark far out, and the centre too.", "The U lowers the filled states of the shell that it acts on and raises the empty ones, so these figures depend on its size.", "The shares of the highest filled and the lowest empty state are means over any states that are degenerate with them. Those within 0.3 eV can differ, since a flatter band nearby can outweigh that state.", "These states are calculated without spin–orbit coupling, which would split Hf 5d and Sn 5p.", "The remaining notes are on the crystal's structure and ground state.", "In our tests on oxides of divalent Mn or Ni, the gap in r²SCAN with a U was mostly too narrow, by up to 1.8 eV.", "r²SCAN+U can choose the wrong magnetic order, or give one to a crystal that really has none."], "caution": "Some of these results are doubtful; see the notes after them.", "structure": {"cell": {"a": 5.393, "c": 14.23}, "sites": [["Mn", "3a", 0, 0, 0], ["Mn", "3a", 0, 0, 0.4967], ["Hf", "3a", 0, 0, 0.2174], ["Sn", "3a", 0, 0, 0.7154], ["O", "9b", 0.0494, 0.6961, 0.2873], ["O", "9b", 0.0486, 0.3509, 0.7862]], "relaxed_in": "r²SCAN+U (U = 1.7 eV on Mn)", "starting_structure": "a calculated one from the Alexandria database"}, "values": {"filled_shells": {"Mn 3d": {"electrons_per_atom": 5.2, "centre_eV": -2.18, "lower_mark_eV": -4.5, "upper_mark_eV": -0.2}, "Hf 5d": {"electrons_per_atom": 1.7, "centre_eV": -4.32, "lower_mark_eV": -5.9, "upper_mark_eV": -2.2}, "Sn 5s": {"electrons_per_atom": 0.6, "centre_eV": -7.45, "lower_mark_eV": -7.7, "upper_mark_eV": -5.4}, "Sn 5p": {"electrons_per_atom": 0.9, "centre_eV": -5.06, "lower_mark_eV": -5.8, "upper_mark_eV": -2.9}, "O 2p": {"electrons_per_atom": 5.1, "centre_eV": -3.34, "lower_mark_eV": -5.6, "upper_mark_eV": -1.2}}, "shares_within_0.3_eV_of_the_valence_band_top_percent": {"Mn 3d": 50, "O 2p": 46, "Hf 5d": 1, "the rest": 3}, "shares_within_0.3_eV_of_the_conduction_band_bottom_percent": {"Sn 5s": 17, "O 2p": 10, "Mn 3d": 3, "Sn 5p": 1, "Hf 5d": 1, "the rest": 68}, "shares_of_the_highest_filled_state_percent": {"O 2p": 51, "Mn 3d": 46, "Hf 5d": 1, "the rest": 2}, "shares_of_the_lowest_empty_state_percent": {"Sn 5s": 17, "O 2p": 7, "Mn 3d": 3, "Sn 5p": 1, "the rest": 72}}, "ground_state": {"method": "r²SCAN+U", "program": "our DFT code", "energy_above_hull_meV_per_atom": 21, "magnetic_order": "ferrimagnetic"}, "notes_on_the_results": {"notes": ["The rest of the states lies in shells that aren't named, such as most elements' outer s, or in no orbital, as between the atoms. At the conduction-band bottom it is so large that the named shells are a poor description. Most metals' empty p shells aren't projected on, so their neighbours' counts and shares take in part of that weight.", "The remaining notes are on the crystal's structure and ground state.", "Its opposed Mn moments are equal, as in an antiferromagnet, and it counts as ferrimagnetic only because no symmetry relates their sites."]}, "run_times": {"this_property": ["Our DFT code, r²SCAN+U single point with density of states (10 atoms, 6×6×6 k-mesh, 13×13×13 k-mesh for the density of states, spin-polarised): 56 s on 16 vCPUs (AMD EPYC)."]}}